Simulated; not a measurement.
{"formula": "Ba3Ga3NbSi2O14", "space_group": "P321", "property": "band gap under pressure", "method": {"name": "r²SCAN, from cells of slightly less and more volume with the shape and atoms relaxed, at 0 K", "program": "dft", "known_error": "In our tests of r²SCAN on nine mostly stiff crystals without moments, the gap's dE/d ln V was on average 1.0 eV from the measured one and its dE/dP 7 meV per GPa, though a soft crystal's error per GPa can be many times that."}, "notes": ["The remaining notes are on the crystal's structure and ground state.", "In a wide-gap oxide of Ti, V, Nb, Ta, Mo or W, the gap in r²SCAN is typically 0 to 15% below the measured edge of absorption, by our tests."], "structure": {"cell": {"a": 8.538, "c": 5.199}, "sites": [["Ba", "3e", 0.4304, 0, 0], ["Ga", "3f", 0.7438, 0, 0.5], ["Nb", "1a", 0, 0, 0], ["Si", "2d", "1/3", "2/3", 0.4805], ["O", "2d", "1/3", "2/3", 0.7872], ["O", "6g", 0.1096, 0.8925, 0.7736], ["O", "6g", 0.1758, 0.701, 0.3548]], "relaxed_in": "r²SCAN", "starting_structure": "a calculated one from the Materials Project"}, "values": {"gap_slope_with_pressure_meV_per_GPa": 34.6, "gap_slope_with_log_volume_eV": -3.42, "least_direct_gap_slope_with_log_volume_eV": -3.18, "hydrostatic_bulk_modulus_GPa": 98.8}, "ground_state": {"method": "r²SCAN", "program": "dft", "energy_above_hull_meV_per_atom": 0, "band_gap_eV": 4.09, "magnetic_order": "none"}, "notes_on_the_results": {"notes": ["With 2% less and more volume (steps of 0.02 in ln V), and the shape and atoms relaxed, the pressure changes by +2.06 and −1.90 GPa, which is a bulk modulus of 98.8 GPa. Each 1% of volume changes a by 0.37% and c by 0.25%.", "The r²SCAN gap changes by +68 meV when squeezed and by −69 meV when stretched, so dE/d ln V is −3.42 eV and dE/dP is 34.6 meV per GPa.", "The least direct gap changes by +63 meV when squeezed and by −65 meV when stretched, so its dE/d ln V is −3.18 eV and its dE/dP is 32.2 meV per GPa."]}, "run_times": {"this_property": ["r²SCAN relaxation in a fixed cell, 5 runs (23 atoms, 144 k-points): from 27 s (2 steps) to 1.7 min (7 steps) on 16 vCPUs, summing to 4.4 min.", "r²SCAN single point with band energies, 3 runs (23 atoms, 36 k-points, bands at 17 k-points): 30 to 34 s each on 4 vCPUs (AMD EPYC), summing to 96 s.", "Together these used 77 vCPU-minutes."]}}